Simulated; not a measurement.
{"formula": "ScZnGe2", "space_group": "I4/mmm", "property": "relaxed structure and formation energy", "method": {"name": "r²SCAN", "program": "dft", "known_error": "On alloys and other crystals with few anions or none in our tests, it missed measured formation enthalpies by 0.05 eV per atom and volumes by 1.5% on average. Its competing phases and elements may have used any of our builds. Put on one zero, their energies agreed within 0.13 meV per atom in nine of ten, but about one magnetic run in fifty ended in another state."}, "notes": ["A learned potential took the relaxation's first steps, and DFT finished it. No distortion of lower symmetry was looked for, except any that an order of spins or orbitals brings, so the crystal may be unstable against one.", "The hull is built from a list of measured and predicted phases of these elements, in the same method. Most of those were relaxed by a learned potential and then loosely by DFT, which in a few left the potential's cell as it was.", "In our tests the cohesive energies of 22 transition metals missed by 0.4 eV per atom on average, and a compound carries its elements' errors in proportion.", "The states at the Fermi level are averaged over about 0.1 eV.", "A label such as Ge1 counts that element's sites, in the structure's order.", "The formation energy is relative to hcp Sc (ferromagnetic in r²SCAN, unlike the real metal; the moments lower that metal by about 40 meV per Sc atom), hcp Zn and diamond Ge.", "Our list of phases has no other structure of this formula, so none was compared."], "values": {"formation_energy_eV_per_atom": -0.42, "energy_above_hull_meV_per_atom": 49, "cohesive_energy_eV_per_atom": 3.73, "band_gap_eV": 0.0, "states_at_fermi_level_per_eV_per_atom": 0.29, "unenhanced_sommerfeld_coefficient_mJ_per_K2_per_mol_of_atoms": 0.69, "density_g_per_cm3": 6.16, "volume_Å3_per_atom": 17.24, "magnetic_order": "none", "dimensions_of_bonding": 3, "is_polar": false, "nearest_neighbours_Å": {"Zn–Ge": 2.62, "Ge–Ge": 2.76, "Sc–Ge": 2.84}, "neighbours": {"Sc": "8 Ge (4 at 2.84 and 4 at 2.86 Å) and 4 Zn at 3.13 Å [distorted cuboctahedron]", "Zn": "4 Ge at 2.62 Å, 4 Zn at 2.76 Å and 4 Sc at 3.13 Å [cuboctahedron]", "Ge1": "4 Ge at 2.76 Å and 4 Sc at 2.86 Å", "Ge2": "4 Zn at 2.62 Å and 4 Sc at 2.84 Å"}, "shortest_distances_of_other_pairs_Å": {"Sc–Sc": 3.9}, "lowest_mixture_of_other_formulas": [{"formula": "ScZnGe", "space_group": "P6_3/mmc", "share_of_atoms": 0.75, "formation_energy_eV_per_atom": -0.625, "structure_is_by_analogy": true}, {"formula": "Ge", "share_of_atoms": 0.25}], "energy_above_that_mixture_meV_per_atom": 49}, "structure": {"cell": {"a": 3.898, "c": 18.15}, "sites": [["Sc", "4e", 0, 0, 0.1152], ["Zn", "4d", 0, 0.5, 0.25], ["Ge", "4c", 0, 0.5, 0], ["Ge", "4e", 0, 0, 0.3465]], "relaxed_in": "r²SCAN", "before_relaxation": {"source": "a calculated one from the Alexandria database", "space_group": "I4/mmm", "cell": {"a": 3.961, "c": 17.889}, "sites": [["Sc", "4e", 0, 0, 0.1141], ["Zn", "4d", 0, 0.5, 0.25], ["Ge", "4c", 0, 0.5, 0], ["Ge", "4e", 0, 0, 0.3518]]}}, "notes_on_the_results": {"notes": ["The relaxed crystal is itself among the listed phases, one from Alexandria.", "No lower state came from starting with parallel spins."]}, "run_times": {"relaxation_and_ground_state": ["The learned potential PET-MAD, first guess at the structure, which DFT may not use (8 atoms): 17 s on 4 vCPUs (AMD EPYC).", "r²SCAN single point, 5 runs (8 atoms): from 7 s (243 k-points, light settings) to 12 s (675 k-points) on 4 vCPUs (AMD EPYC), summing to 50 s.", "r²SCAN relaxation (8 atoms, 256 k-points, 6 steps): 15 s on 4 vCPUs (AMD EPYC).", "r²SCAN relaxation (8 atoms, 675 k-points, 4 steps): 9 s on 16 vCPUs (AMD EPYC).", "r²SCAN single point with band energies (8 atoms, 400 k-points, bands at 157 k-points): 17 s on 4 vCPUs (AMD EPYC).", "Together these used 9.0 vCPU-minutes."]}}